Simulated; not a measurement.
{"formula": "InSb", "space_group": "P6_3mc", "property": "point defect", "of": {"defect": "interstitial In"}, "method": {"name": "r²SCAN+rVV10 supercell at one k-point, searched from several starting structures in PBEsol, corrected for its size, and set against HSE06's band edges", "program": "VASP 6.6.1, with our DFT code for the band edges and the permittivity, and pydefect 0.10.1 for the correction", "known_error": "This sort of defect wasn't checked systematically, but donors' levels deeper than 0.1 eV were 0.4 eV from measured ones on average, and anion vacancies' 0.6 eV; formation energies were 0.5 eV off for Schottky and Frenkel pairs, nearly all in halides, and a like calculation of neutral oxygen vacancies was 0.8 eV off."}, "notes": ["The remaining notes are on the crystal's structure and ground state.", "A real form can lie above another if it is made at high pressure or temperature. DFT can also misrank two forms, as r²SCAN puts rutile above anatase, and hcp Co above bcc.", "With spin–orbit coupling a gap in r²SCAN+rVV10 is usually too narrow, so it needn't be nearer the real one than the gap without."], "caution": "Some of these results are doubtful; see the notes after them.", "structure": {"cell": {"a": 4.597, "c": 7.575}, "sites": [["In", "2b", "1/3", "2/3", 0], ["Sb", "2b", "1/3", "2/3", 0.3737]], "relaxed_in": "r²SCAN+rVV10", "starting_structure": "a calculated one from the Materials Project"}, "values": {"host_band_gap_eV": 0.37, "stable_charges": [1, 0], "further_charges_may_be_stable": true, "transition_levels": [{"charges": "+1/0", "above_valence_band_eV": 0.37, "below_conduction_band_eV": 0.0, "kind": "shallow donor"}], "formation_energy_with_fermi_level_at_valence_band_top_eV": {"+1": 0.69, "0": 1.05}, "formation_energy_with_fermi_level_in_mid_gap_eV": 0.87, "growth_for_these_energies": {"favours_the_defect": "most", "chemical_potentials_from_elements_at_0_K_eV": {"In": 0.0}, "in_equilibrium_with": ["elemental In"]}, "opposite_growth": {"chemical_potentials_from_elements_at_0_K_eV": {"In": -0.39}, "in_equilibrium_with": ["elemental Sb"], "adds_to_formation_energy_eV": 0.39}}, "ground_state": {"method": "r²SCAN+rVV10", "program": "our DFT code", "energy_above_hull_meV_per_atom": 9, "magnetic_order": "none"}, "notes_on_the_results": {"notes": ["Charges from +3 to +1 were calculated, in a supercell of 48 atoms whose images lie 11.9 Å apart. There, at one mean-value k-point, away from Γ, VASP relaxed ten defect structures with PBEsol, and then, with r²SCAN+rVV10, the best at each charge that the defect held. A relaxation stops, often at its first step in the second functional, once it is predicted to gain under 4 meV more in the first or 8 meV in the second, and that gain is counted. One that runs out of steps may have up to 50 meV left. The size correction (after Kumagai and Oba) uses a static permittivity of 14.0 to 15.3 by axis, from our DFT code's perturbation theory with r²SCAN. That functional gives this crystal a direct gap of only 0.14 eV, so the permittivity is a rough one, from a coarse k-mesh that avoids the points of high symmetry.", "Aligned by the mean electrostatic potential, HSE06's valence-band top lies 0.12 eV below r²SCAN+rVV10's, and its conduction-band bottom 0.11 eV above r²SCAN+rVV10's, whose gap is 0.13 eV with the supercell's settings. Spin–orbit coupling is left out, and may narrow that gap by up to a few tenths of an eV. Unless it is said below, a deep level stays put while those edges move, so its depth changes by that edge's shift.", "The level (+1/0) is shallow: no supercell had that charge, and a hydrogen-like model with a calculated band mass of 0.047 free-electron masses binds it by under 0.01 eV.", "At a charge of +1, it has 6 Sb at 3.10 to 3.45 Å and 6 In at 3.16 to 3.69 Å.", "No run was made at a charge of 0, so a deeper state there isn't ruled out. No run was made at a negative charge, since the search stops where PBEsol shows no level of the defect's own for more electrons, so such a state isn't ruled out.", "With the Fermi level at the valence-band top, the formation energy is 2.39 eV at a charge of +3. By these runs that charge is never stable, and in a larger cell the defect may not keep it.", "With so narrow a gap in r²SCAN the bands are far from parabolic, so the band mass is rough, and so is a shallow level's depth. Only the nearest neighbours are listed, so longer bonds may be left out.", "The remaining notes are on the crystal's structure and ground state.", "The crystal lies 9 meV per atom above another structure of this formula, a measured one (COD 9008853) in space group F-43m.", "In r²SCAN+rVV10, a gap as narrow as this crystal's is often half the real one, or less."]}, "run_times": {"this_property": ["Our DFT code, r²SCAN single point, 2 runs (4 atoms): 12 s (75 k-points) and 14 s (320 k-points) on 4 vCPUs (Intel Xeon).", "Our DFT code, r²SCAN single point with band energies, 3 runs (4 atoms, 196 k-points): from 5 s (bands at 4 k-points) to 25 s (bands at 90 k-points) on 4 vCPUs, summing to 43 s.", "Our DFT code, HSE06 single point (4 atoms, 144 k-points): 15 s on 16 vCPUs (AMD EPYC).", "Our DFT code, HSE06 single point with band energies, 2 runs (4 atoms, 144 k-points, bands at 3 k-points): 29 to 39 s each on 16 vCPUs.", "Our DFT code, r²SCAN DFPT permittivity and Born charges with their ground state (4 atoms, 75 k-points): 98 s on 4 vCPUs (AMD EPYC).", "Our DFT code, r²SCAN DFPT Γ-point phonons with their ground state (4 atoms, 75 k-points): 3.7 min on 4 vCPUs (AMD EPYC).", "pydefect, finite-size charge corrections, 12 runs: 2 to 3 s each on 4 vCPUs (AMD EPYC), summing to 27 s.", "Its runs, timed or not, include those on the perfect crystal, and any on an element, but not those behind its hull of competing phases."]}}